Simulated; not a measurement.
{"film": "amorphous HfSiO₄", "guest": "Ag", "charge": "+1", "method": "Plane-wave PAW DFT in our DFT code, at Γ, in fixed periodic cells with one added atom of the guest. Many starts were proposed by a learned potential, and r²SCAN found every structure here, with a cutoff of 330 eV, coarse grids and a held total spin. Energies are single points at those structures, with a free spin and the program's search for lower electronic states, in r²SCAN, r²SCAN+rVV10 and PBEsol at 570 eV, and in HSE06 and DD-PBE0 at 510 eV. (The cutoffs are smooth, and the program's warnings quote their upper ends, 10% higher.) Another method may prefer another site, spin or path than r²SCAN's. DD-PBE0 is PBE0 with 1/ε∞ of exact exchange, here 0.33. A full shell with a wide gap was tested for a magnetic state only in r²SCAN. There is no spin–orbit coupling, and no thermal or zero-point term. A cell's highest filled and lowest empty Kohn–Sham levels are given where they lie at the guest, shifted for its images, which can put them outside the gap.", "cells": "The film is modelled by 6 periodic cells, with no surface, which were chosen from 8 for a low energy, a wide gap and few dangling bonds. First the learned potential PET-MAD-S 1.6 quenched them from the melt at a median rate of about 70 K/ps, with springs to keep hot anions from pairing. r²SCAN, in an earlier build of our DFT code, then aged each by keeping whichever of over 100 local disturbances lowered it, and r²SCAN+rVV10 relaxed it to zero stress. This record uses 3 of them.", "check_against_measurements": "This film and charge haven't been checked. In the method's main check, which it missed, singly charged ions' barriers in SiO₂ and As₂Se₃ were about a quarter too low. Six looser comparisons were from 56% too low to 31% too high, and four disputed or doubtful measurements were missed by factors of 2 to 9.", "known_errors": "Cells' barriers scatter by a median 21% of their mean. A missed chain leaves a barrier too high, and a missed site too low. Searched twice as hard from another seed, 11 barriers under 2.8 eV moved by a mean of 7% (37% at worst). Higher ones are usually too high: 11 moved by a mean of 12% (39% at worst), mostly downwards. The RPA, at r²SCAN's structures, differed from 113 full shells' barriers by a mean of 4%, and VASP's r²SCAN from 14 barriers by 1%. In cells four times as large, 9 barriers at charge +1 moved by a mean of 1.4%, and 3 other saddles weren't found again. Real films have rarer and deeper traps, and other defects, than a few small cells do.", "film_alone": {"atoms_in_a_cell": {"Hf": 18, "O": 72, "Si": 18}, "density_g_per_cm3": 5.52, "r²SCAN_permittivity_at_Γ_as_a_median_of_three_cells": {"static": 8.7, "optical": 3.03}, "gap_at_Γ_eV": {"r²SCAN": 4.81, "r²SCAN+rVV10": 4.77, "PBEsol": 4.25, "HSE06": 5.96, "DD-PBE0": 7.52}}, "definitions": "A cell's barrier is the highest top on the lowest chain of hops found that takes the guest from its lowest site to a site at least 10 Å away, and counts from the lowest site. The search, in r²SCAN, pulled the guest from the low sites in many directions, ran elastic bands between some of them, converged the saddles that mattered, and relaxed to both sides of each. The other methods were run only at the first site and r²SCAN's one or two highest tops, so they can miss their own highest. It's that atom's own barrier, with no field and no other defect. The charge is the whole cell's, and the barrier has no correction for its images. The film's strain energy is that of its atoms as they stand, with the guest taken away, over the untouched film. Its lasting change compares the last site with the first, each emptied and relaxed. Two of the film's atoms count as bonded up to 0.33 Å over their covalent radii's sum, unless both are Si, Ge, B or P and they share two or more N, O or C neighbours. A bond is listed as broken or made only if their distance also changes by over 0.5 Å, and a metal's contacts with metals, Si or Ge aren't listed.", "this_charge's_mean_energy_over_the_stablest_at_mid-gap_eV": {"r²SCAN": 0.0, "HSE06": 0.0}, "mean_barrier_eV": {"r²SCAN": 1.32, "r²SCAN+rVV10": 1.29, "PBEsol": 1.03, "HSE06": 1.39, "DD-PBE0": 1.41}, "methods_spread_percent_of_r²SCAN's": 29, "methods_agree_on_the_cells'_order": true, "rates": {"about": "log₁₀ of the rate a second of such a move, from each method's mean barrier, with an assumed prefactor of 10¹³ a second, no field, and the film and the charge unchanged. An error of 0.2 eV is 1.5 powers of ten at 400 °C.", "100 °C": {"r²SCAN": -4.8, "r²SCAN+rVV10": -4.4, "PBEsol": -0.9, "HSE06": -5.8, "DD-PBE0": -6.0, "r²SCAN's_slowest_and_fastest_cells": [-7.8, -1.3]}, "400 °C": {"r²SCAN": 3.1, "r²SCAN+rVV10": 3.3, "PBEsol": 5.3, "HSE06": 2.6, "DD-PBE0": 2.4, "r²SCAN's_slowest_and_fastest_cells": [1.5, 5.1]}}, "by_cell": {"cell 1": {"search": "230 pulls and 6 bands met 55 sites and 13 converged saddles, in 5,201 force calls, of which the last 3,687 gained little or nothing.", "barrier_eV": {"r²SCAN": 1.35, "r²SCAN+rVV10": 1.36, "PBEsol": 1.04, "HSE06": 1.37, "DD-PBE0": 1.4, "RPA on r²SCAN's orbitals, at Γ only, with a screening cutoff of 400 eV": 1.46}, "r²SCAN": {"lowest_site": {"film's_bonds_changed": {"broken": {"Hf–O": 2, "Si–O": 1}, "made": {"Hf–O": 3}}, "neighbours_Å": "O 2.36, O 2.38, O 2.52, O 2.53, O 2.66", "guest's_Bader_charge_e": 0.75, "cell's_moment_μB": 0, "highest_filled_level": {"over_the_film's_valence_edge_eV": 0.29, "share_on_the_guest": 0.71}, "film's_strain_energy_eV": 0.32, "atoms_within_3.6_Å_of_the_guest_xyz": "O 0.54 1.01 2.06; O 2.14 -0.90 -0.55; O 0.19 0.04 -2.51; O -2.39 -0.80 0.26; O 0.45 -2.26 1.32; O -2.11 0.93 -1.67; O 1.26 2.56 -0.98; Si -1.08 1.01 -2.91; Si -0.46 2.33 2.27; Si -3.18 -0.02 -0.95; O -1.99 2.12 1.81; Hf 2.40 -2.33 0.84; Si 1.84 0.50 2.93; Si 0.27 -1.43 -3.25; Si 3.37 -0.10 -1.26"}, "highest_top": {"distance_from_the_lowest_site_Å": 5.6, "film's_bonds_changed_since_then": "none", "neighbours_Å": "O 2.16, O 2.20, O 2.21, O 2.53", "guest's_Bader_charge_e": 0.65, "cell's_moment_μB": 0, "highest_filled_level": {"over_the_film's_valence_edge_eV": 0.07, "share_on_the_guest": 0.51}, "film's_strain_energy_eV": 0.77, "atoms_within_3.6_Å_of_the_guest_xyz": "O -0.83 1.70 -1.05; O 0.28 -0.12 2.18; O 0.20 -2.07 -0.74; O 1.62 -0.25 -1.93; Si 0.65 -1.53 -2.21; O 0.09 2.38 1.49; Si -0.38 2.90 0.00; Si 0.81 1.37 2.53; Si -0.86 -1.22 2.62; O -0.74 -0.93 -2.89; O -0.35 -2.54 1.82; Si -0.50 -3.13 0.30; O -2.31 -0.74 2.08; Hf -1.85 0.78 -2.50; O 2.91 1.75 -0.22"}, "hops": [{"top_eV": 0.89, "neighbours_at_the_top_Å": "O 2.26, O 2.32, O 2.34, O 2.48", "next_site_eV": 0.58, "neighbours_there_Å": "O 2.31, O 2.40, O 2.45, O 2.46, O 2.67, O 2.69", "guest_moves_Å": 5.2, "film's_largest_move_Å": 0.4, "lesser_sites_passed": 3}, {"top_eV": 1.35, "neighbours_at_the_top_Å": "O 2.16, O 2.20, O 2.21, O 2.53", "next_site_eV": 0.61, "neighbours_there_Å": "O 2.27, O 2.46, O 2.49, O 2.60", "guest_moves_Å": 5.1, "film's_largest_move_Å": 0.4, "lesser_sites_passed": 2}, {"top_eV": 0.84, "neighbours_at_the_top_Å": "O 2.30, O 2.36, O 2.45", "next_site_eV": 0.38, "neighbours_there_Å": "O 2.42, O 2.66, O 2.67", "guest_moves_Å": 4.1, "film's_largest_move_Å": 0.2}], "film's_bonds_changed_at_the_end": "none", "lasting_change_in_the_film_eV": 0.0}}, "cell 2": {"search": "196 pulls and 10 bands met 29 sites and 13 converged saddles, in 4,431 force calls, of which the last 3,758 gained little or nothing.", "barrier_eV": {"r²SCAN": 1.06, "r²SCAN+rVV10": 1.01, "PBEsol": 0.76, "HSE06": 1.13, "DD-PBE0": 1.12}, "r²SCAN": {"lowest_site": {"film's_bonds_changed": {"broken": {"Hf–O": 1}}, "neighbours_Å": "O 2.53, O 2.54, O 2.63, O 2.65, O 2.67", "guest's_Bader_charge_e": 0.75, "cell's_moment_μB": 0, "highest_filled_level": {"over_the_film's_valence_edge_eV": -0.0, "share_on_the_guest": 0.52}, "film's_strain_energy_eV": 0.41, "atoms_within_3.6_Å_of_the_guest_xyz": "O -1.98 1.14 -1.08; O 1.08 -2.15 -0.82; O -1.63 -1.71 -1.16; O 2.29 1.07 0.80; O -0.57 -2.08 1.57; O 0.88 2.49 -0.68; O -1.62 0.99 2.04; Hf -0.55 -3.12 -0.06; O 1.46 -0.42 2.80; Si 1.94 1.02 2.39; Si 2.44 2.17 -0.39; Hf -3.07 -0.55 -1.52; O 0.75 2.12 2.78"}, "highest_top": {"distance_from_the_lowest_site_Å": 10.2, "film's_bonds_changed_since_then": {"made": {"Hf–O": 1}}, "neighbours_Å": "O 2.16, O 2.38, O 2.48, O 2.65, O 2.66, Hf 2.77", "guest's_Bader_charge_e": 0.68, "cell's_moment_μB": 0, "highest_filled_level": {"over_the_film's_valence_edge_eV": -0.16, "share_on_the_guest": 0.51}, "lowest_empty_level": {"over_the_film's_valence_edge_eV": 4.07, "share_on_the_guest": 0.24}, "film's_strain_energy_eV": 0.57, "atoms_within_3.6_Å_of_the_guest_xyz": "O 1.30 -0.23 -1.71; O -1.19 -2.05 0.11; O 0.23 2.15 -1.21; O -0.03 0.24 2.64; O -2.29 0.44 1.27; Hf -1.31 -1.38 2.02; O 0.91 -2.00 1.84; O -0.51 2.54 1.25; Si -0.88 2.90 -0.33; O 2.38 1.92 0.55; Hf 2.17 1.69 -1.48; Si -3.13 0.99 -0.05; O -3.07 -0.16 -1.17; Si -0.60 -3.16 -0.91; O -2.39 2.32 -0.55; Hf 1.43 2.37 2.25"}, "hops": [{"top_eV": 0.37, "neighbours_at_the_top_Å": "O 2.10, O 2.20", "next_site_eV": -0.02, "neighbours_there_Å": "O 2.18, O 2.32, O 2.47, O 2.66", "guest_moves_Å": 3.0, "film's_largest_move_Å": 0.2}, {"top_eV": 0.28, "neighbours_at_the_top_Å": "O 2.26, O 2.70", "next_site_eV": 0.05, "neighbours_there_Å": "O 2.33, O 2.39, O 2.41, O 2.48", "guest_moves_Å": 2.7, "film's_largest_move_Å": 0.2}, {"top_eV": 0.46, "neighbours_at_the_top_Å": "O 2.35, O 2.40, O 2.56, O 2.68, O 2.70, Hf 2.95", "next_site_eV": 0.32, "neighbours_there_Å": "O 2.34, O 2.40, O 2.46", "guest_moves_Å": 2.7, "film's_largest_move_Å": 0.8, "lesser_sites_passed": 1}, {"top_eV": 0.46, "neighbours_at_the_top_Å": "O 2.29, O 2.35, O 2.59, O 2.61", "next_site_eV": 0.28, "neighbours_there_Å": "O 2.30, O 2.31, O 2.42, O 2.44", "guest_moves_Å": 2.8, "film's_largest_move_Å": 0.2}, {"top_eV": 1.06, "neighbours_at_the_top_Å": "O 2.16, O 2.38, O 2.48, O 2.65, O 2.66, Hf 2.77", "next_site_eV": 0.92, "neighbours_there_Å": "O 2.20, O 2.29, O 2.46, O 2.54, O 2.60", "guest_moves_Å": 3.2, "film's_largest_move_Å": 0.3}], "film's_bonds_changed_at_the_end": {"made": {"Hf–O": 1}}, "lasting_change_in_the_film_eV": 0.0}}, "cell 3": {"search": "188 pulls and 6 bands met 22 sites and 10 converged saddles, in 4,437 force calls, of which the last 3,710 gained little or nothing.", "barrier_eV": {"r²SCAN": 1.54, "r²SCAN+rVV10": 1.5, "PBEsol": 1.29, "HSE06": 1.68, "DD-PBE0": 1.71}, "r²SCAN": {"lowest_site": {"film's_bonds_changed": "none", "neighbours_Å": "O 2.21, O 2.22, O 2.28", "guest's_Bader_charge_e": 0.7, "cell's_moment_μB": 0, "highest_filled_level": {"over_the_film's_valence_edge_eV": 0.25, "share_on_the_guest": 0.66}, "film's_strain_energy_eV": 0.33, "atoms_within_3.6_Å_of_the_guest_xyz": "O 0.99 -0.12 -1.97; O 0.34 1.18 1.85; O -1.22 -1.63 1.03; Si 2.57 -0.28 -1.58; O 2.95 0.70 -0.35; Hf -0.09 0.99 -3.26; Si -2.44 -1.30 2.06; Si 1.27 0.82 3.14; O 2.88 -1.81 -1.16"}, "highest_top": {"distance_from_the_lowest_site_Å": 7.5, "film's_bonds_changed_since_then": "none", "neighbours_Å": "O 2.06, O 2.07", "guest's_Bader_charge_e": 0.61, "cell's_moment_μB": 0, "highest_filled_level": {"over_the_film's_valence_edge_eV": -0.27, "share_on_the_guest": 0.47}, "film's_strain_energy_eV": 1.1, "atoms_within_3.6_Å_of_the_guest_xyz": "O -1.14 0.90 -1.46; O 1.26 -0.27 1.61; O 0.80 -1.84 -1.83; Hf -0.09 -0.31 -2.82; Hf -0.09 0.65 2.79; O -1.63 -0.46 2.39; Si 2.61 -1.00 1.05; Si -2.52 1.54 -0.91; O 1.44 0.89 -2.63; O 3.22 -0.05 -0.08; O -3.24 0.40 -0.01; O 2.22 -2.39 0.34"}, "hops": [{"top_eV": 0.2, "neighbours_at_the_top_Å": "O 2.18, O 2.26", "next_site_eV": 0.03, "neighbours_there_Å": "O 2.30, O 2.30, O 2.46", "guest_moves_Å": 2.2, "film's_largest_move_Å": 0.1}, {"top_eV": 0.76, "neighbours_at_the_top_Å": "O 2.12, O 2.14, O 2.61", "next_site_eV": 0.45, "neighbours_there_Å": "O 2.39, O 2.45, O 2.52, O 2.64", "guest_moves_Å": 4.2, "film's_largest_move_Å": 0.2, "lesser_sites_passed": 1}, {"top_eV": 1.54, "neighbours_at_the_top_Å": "O 2.06, O 2.07", "next_site_eV": 0.06, "neighbours_there_Å": "O 2.27, O 2.36, O 2.48, O 2.62", "guest_moves_Å": 4.3, "film's_largest_move_Å": 0.2}, {"top_eV": 0.29, "neighbours_at_the_top_Å": "O 2.15, O 2.17, O 2.51", "next_site_eV": 0.0, "neighbours_there_Å": "O 2.22, O 2.23, O 2.29", "guest_moves_Å": 2.9, "film's_largest_move_Å": 0.4}], "film's_bonds_changed_at_the_end": {"broken": {"Hf–O": 1}}, "lasting_change_in_the_film_eV": 0.0}}}, "run_times": ["further relaxations at one charge, in r²SCAN at the searches' cutoff, in our DFT code, 3 runs (109 atoms): 57 to 72 s each on one H100.", "a stretch of the search for hops, in r²SCAN at the searches' cutoff, in our DFT code, 3 runs (109 atoms): 567 to 647 s each on one H100.", "single points in r²SCAN, with the search for lower states, in our DFT code, 8 runs (108 to 109 atoms): 168 to 574 s each on 8 vCPUs (AMD EPYC 9755, Intel Xeon 6975P-C).", "single points in r²SCAN, then r²SCAN+rVV10, then PBEsol, with the search for lower states, in our DFT code, 6 runs (109 atoms): 145 to 216 s each on 8 vCPUs (AMD EPYC 9755, Intel Xeon 6975P-C).", "single points in HSE06, then DD-PBE0, with the search for lower states, in our DFT code, 6 runs (109 atoms): 17 to 26 s each on one H100.", "relaxations of the film with the guest taken out, in r²SCAN at the searches' cutoff, in our DFT code, 3 runs (108 atoms): 286 to 309 s each on 4 vCPUs (AMD EPYC 9755).", "single point with r²SCAN, then the RPA, in our DFT code, 2 runs (109 atoms): 43 to 49 s each on one H100.", "bands that could complete a lower chain, in r²SCAN at the searches' cutoff, in our DFT code (109 atoms): 27 s on one H100."]}